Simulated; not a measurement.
{"formula": "Ca3Mg3InGa2", "space_group": "P-62m", "property": "Bader charges", "method": {"name": "r²SCAN, with Bader's analysis of the density", "program": "our DFT code", "known_error": "In our tests on over 100 crystals, our DFT code's and VASP's mean charges of an element differed by 0.01 e in the median, and by about 0.3 e at most, in perchlorates, where our DFT code's match a calculation with all the electrons."}, "notes": ["A Bader charge is not an oxidation state: in a salt it's usually smaller, and in an alloy it also counts how the atoms share the space.", "Our own script averages the atoms' charges, and gives any maximum of the density on a bond between two like atoms of a non-metal or metalloid to those atoms.", "Electrons between the atoms, as in an electride, count as an atom's unless the density has a maximum there."], "values": {"mean_charges_e": {"Ca": 1.32, "Mg": 1.21, "In": -2.81, "Ga": -2.4}, "mean_basin_volumes_Å3": {"Ca": 15.7, "Mg": 11.1, "In": 54.0, "Ga": 46.3}}, "structure": {"cell": {"a": 7.941, "c": 4.158}, "sites": [["Ca", "3f", 0.4138, 0, 0], ["Mg", "3g", 0.737, 0, 0.5], ["In", "1a", 0, 0, 0], ["Ga", "2d", "1/3", "2/3", 0.5]], "relaxed_in": "r²SCAN", "starting_structure": "a calculated one from the Open Quantum Materials Database"}, "ground_state": {"method": "r²SCAN", "program": "our DFT code", "energy_above_hull_meV_per_atom": 14, "magnetic_order": "none"}, "run_times": {"this_property": ["Our DFT code, r²SCAN single point with Bader charges (9 atoms, 588 k-points): 22 s on 4 vCPUs (AMD EPYC)."]}}